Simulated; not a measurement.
{"formula": "PbPdSi(P2O7)2", "space_group": "P2_1/m", "property": "orbital make-up of the electronic states", "method": {"name": "r²SCAN, with Löwdin's projections of the states", "program": "our DFT code", "known_error": "In our tests on 61 crystals, our DFT code and VASP agreed within 0.05 eV on a centre and 1 point on a share nine times in ten, but another choice of orbitals often changes a share by 10 to 60% of itself, and typically moves a centre by 0.1 eV, or by 0.3 for an early metal's d and 0.7 for a metal's p."}, "notes": ["Our DFT code projects the states on free atoms' orbitals, made orthogonal by Löwdin's method, and our own script averages over energy, so counts and shares are approximate.", "A shell's centre is the mean energy of the middle 80% of its filled states, over all its element's atoms, and its marks are the means around their 10% and 90% points. Its count includes its share of the bonds, so a formally empty shell has one too.", "Energies are from the valence-band top, and states are counted down to −12 eV, or −17 for Pb 6s. A shell may have gaps between its marks, so its centre is a mean and needn't be a level. Weight in a distant band can pull a mark far out, and the centre too.", "The shares of the highest filled and the lowest empty state are means over any states that are degenerate with them. Those within 0.3 eV can differ, since a flatter band nearby can outweigh that state.", "The rest of the states lies in shells that aren't named, such as most elements' outer s, or in no orbital, as between the atoms. Most metals' empty p shells aren't projected on, so their neighbours' counts and shares take in part of that weight.", "These states are calculated without spin–orbit coupling, which would split Pb 6p.", "The remaining notes are on the crystal's structure and ground state.", "In our tests on compounds of Rh, Ir, Pd, Pt or Au with oxygen or a halogen, the gap in r²SCAN was typically 30 to 50% narrower than HSE06's, which may itself be too wide."], "caution": "Some of these results are doubtful; see the notes after them.", "values": {"filled_shells": {"Pb 6s": {"electrons_per_atom": 1.9, "centre_eV": -5.62, "lower_mark_eV": -8.1, "upper_mark_eV": -1.6}, "Pb 6p": {"electrons_per_atom": 0.8, "centre_eV": -4.12, "lower_mark_eV": -6.8, "upper_mark_eV": -1.6}, "Pd 4d": {"electrons_per_atom": 8.6, "centre_eV": -1.35, "lower_mark_eV": -5.5, "upper_mark_eV": -0.3}, "Si 3p": {"electrons_per_atom": 1.0, "centre_eV": -8.09, "lower_mark_eV": -10.1, "upper_mark_eV": -4.9}, "P 3p": {"electrons_per_atom": 1.1, "centre_eV": -6.59, "lower_mark_eV": -9.9, "upper_mark_eV": -3.2}, "O 2p": {"electrons_per_atom": 5.0, "centre_eV": -4.07, "lower_mark_eV": -8.3, "upper_mark_eV": -1.6}}, "shares_within_0.3_eV_of_the_valence_band_top_percent": {"Pd 4d": 65, "O 2p": 28, "P 3p": 1, "the rest": 6}, "shares_within_0.3_eV_of_the_conduction_band_bottom_percent": {"Pd 4d": 56, "O 2p": 32, "P 3p": 2, "the rest": 10}, "shares_of_the_highest_filled_state_percent": {"Pd 4d": 58, "O 2p": 38, "the rest": 4}, "shares_of_the_lowest_empty_state_percent": {"Pd 4d": 56, "O 2p": 29, "P 3p": 5, "the rest": 10}}, "structure": {"cell": {"a": 4.613, "b": 17.258, "c": 6.457, "beta": 102.1}, "sites": [["Pb", "2e", 0.1152, 0.25, 0.8623], ["Pd", "2e", 0.6236, 0.25, 0.3571], ["Si", "2a", 0, 0, 0], ["P", "4f", 0.1203, 0.1232, 0.3518], ["P", "4f", 0.432, 0.0861, 0.7774], ["O", "4f", 0.0655, 0.5683, 0.8059], ["O", "4f", 0.0677, 0.6702, 0.5247], ["O", "4f", 0.1578, 0.074, 0.872], ["O", "4f", 0.314, 0.1716, 0.236], ["O", "4f", 0.3271, 0.0718, 0.5268], ["O", "4f", 0.3442, 0.522, 0.159], ["O", "4f", 0.4652, 0.6685, 0.1859]], "relaxed_in": "r²SCAN", "starting_structure": "a calculated one from the Materials Project"}, "ground_state": {"method": "r²SCAN", "program": "our DFT code", "energy_above_hull_meV_per_atom": 0, "magnetic_order": "none"}, "notes_on_the_results": {"notes": ["What a shell has below the lowest energy that is counted, as in the 2s bands of N, O and F, is left out, so its count can be short. That limit may run through a band here, so the marks and centres of Si 3p may depend on it."]}, "run_times": {"this_property": ["Our DFT code, r²SCAN single point with density of states (42 atoms, 72 k-points, 432-point k-mesh for the density of states): 2.2 min on 16 vCPUs (AMD EPYC)."]}}